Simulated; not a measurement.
{"formula": "RuIr", "space_group": "Pmma", "property": "plasma frequency and Fermi velocity", "method": {"name": "r²SCAN", "program": "The DFT code and BoltzTraP2 26.3.1", "known_error": "In our tests on 28 metals, its plasma frequencies missed the measured ones by 13% in the median and were mostly too high, most of all in the magnets Fe and FeSn, at 1.7 and 2.6 times the measured."}, "notes": ["BoltzTraP2 interpolated the bands from 1440 irreducible k-points. The sums over the Fermi surface are at 300 K, without spin–orbit coupling. The plasma frequency is Drude's, unscreened. All electrons are taken to have one mean free path λ, which isn't calculated. Correlations that make electrons heavier are left out."], "structure": {"cell": {"a": 4.317, "b": 2.718, "c": 4.718}, "sites": [["Ru", "2e", 0.25, 0, 0.1654], ["Ir", "2f", 0.25, 0.5, 0.6676]], "relaxed_in": "r²SCAN", "starting_structure": "a calculated one from the Alexandria database"}, "values": {"plasma_frequency_eV": 8.12, "rms_fermi_velocity_1e5_m_per_s": 6.41, "resistivity_times_mean_free_path_1e-16_ohm_m2": 5.11, "lowest_plasma_frequency_eV": 7.87, "highest_plasma_frequency_eV": 8.39, "resistivity_times_mean_free_path_along_best_axis_1e-16_ohm_m2": 4.74, "resistivity_times_mean_free_path_along_worst_axis_1e-16_ohm_m2": 5.77}, "ground_state": {"method": "r²SCAN", "program": "dft", "energy_above_hull_meV_per_atom": 0, "magnetic_order": "none"}, "notes_on_the_results": {"notes": ["The plasma frequency is 8.39 eV along b, 8.10 along a and 7.87 along c, with a root mean square of 8.12.", "The resistivity times λ is 4.74 × 10⁻¹⁶ Ω m² along a, 4.92 along b and 5.77 along c, with a harmonic mean of 5.11."]}, "run_times": {"this_property": ["r²SCAN single point with band energies, 4 runs (4 atoms, 770 k-points): from 9 s (bands at 320 k-points) to 18 s (bands at 564 k-points) on 4 vCPUs (AMD EPYC), summing to 48 s.", "r²SCAN single point with band energies (4 atoms, 770 k-points, bands at 1,440 k-points): 9 s on 16 vCPUs (AMD EPYC).", "BoltzTraP2, band interpolation and Boltzmann transport, 3 runs (4 atoms): from 12 s (9 bands, 236 irreducible k-points) to 21 s (10 bands, 1,440 irreducible k-points) on 4 vCPUs (AMD EPYC), summing to 48 s.", "Together these used 8.8 vCPU-minutes."]}}